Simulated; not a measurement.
{"formula": "LaCeY2N4", "space_group": "P2/m", "property": "orbital make-up of the electronic states", "method": {"name": "r²SCAN, with Löwdin's projections of the states", "program": "our DFT code", "known_error": "In our tests on 61 crystals, our DFT code and VASP agreed within 0.05 eV on a centre and 1 point on a share nine times in ten, but another choice of orbitals often changes a share by 10 to 60% of itself, and typically moves a centre by 0.1 eV, or by 0.3 for an early metal's d and 0.7 for a metal's p."}, "notes": ["Our DFT code projects the states on free atoms' orbitals, made orthogonal by Löwdin's method, and our own script averages over energy, so counts and shares are approximate.", "A shell's centre is the mean energy of the middle 80% of its filled states, over all its element's atoms, and its marks are the means around their 10% and 90% points. Its count includes its share of the bonds, so a formally empty shell has one too.", "What a shell has below the lowest energy that is counted, as in the 2s bands of N, O and F, is left out, so its count can be short.", "Energies are from the Fermi level, and states are counted down to −12 eV. A shell may have gaps between its marks, so its centre is a mean and needn't be a level. Weight in a distant band can pull a mark far out, and the centre too.", "Densities of states are of both spins, and are converged to about 5%, except beside narrow peaks and in dips. Those at the Fermi level are averaged over about 0.1 eV, so beside a steep edge they take in its tail.", "The rest of the states lies in shells that aren't named, such as most elements' outer s, or in no orbital, as between the atoms. Most metals' empty p shells aren't projected on, so their neighbours' counts and shares take in part of that weight.", "The d shells of La, Ce and Y are wide enough to take in part of the neighbours' states, so their weight in the filled states and at the Fermi level can be too high.", "The f shell of La is empty in the free atom, so its count is mixed in from other states, and its weight in the filled states and at the Fermi level depends much on the projection.", "These states are calculated without spin–orbit coupling, which would split Ce 4f.", "The remaining notes are on the crystal's structure and ground state.", "r²SCAN leaves the 4f electron of trivalent Ce at the Fermi level, which can make an insulator a metal. A partly filled 4f shell has several states in r²SCAN, and a calculation can end in one that is up to 0.1 eV per atom above the lowest.", "r²SCAN can give a metal moments that are too large, or that the real one lacks, and can choose the wrong order."], "caution": "The crystal's structure or ground state is in some doubt; see the notes after the results.", "structure": {"cell": {"a": 6.191, "b": 3.56, "c": 6.173, "beta": 109.31}, "sites": [["La", "1a", 0, 0, 0], ["Ce", "1f", 0, 0.5, 0.5], ["Y", "1e", 0.5, 0.5, 0], ["Y", "1g", 0.5, 0, 0.5], ["N", "2m", 0.2588, 0, 0.747], ["N", "2n", 0.2615, 0.5, 0.2614]], "relaxed_in": "r²SCAN", "starting_structure": "a calculated one from the Alexandria database"}, "values": {"filled_shells": {"La 5d": {"electrons_per_atom": 1.5, "centre_eV": -2.74, "lower_mark_eV": -3.9, "upper_mark_eV": -1.3}, "La 4f": {"electrons_per_atom": 0.2, "centre_eV": -2.23, "lower_mark_eV": -3.5, "upper_mark_eV": -1.4}, "Ce 5d": {"electrons_per_atom": 1.6, "centre_eV": -2.87, "lower_mark_eV": -4.0, "upper_mark_eV": -1.5}, "Ce 4f": {"electrons_per_atom": 1.0, "centre_eV": -0.92, "lower_mark_eV": -2.8, "upper_mark_eV": 0.0}, "Y 4d": {"electrons_per_atom": 1.4, "centre_eV": -2.65, "lower_mark_eV": -3.8, "upper_mark_eV": -1.5}, "N 2p": {"electrons_per_atom": 4.0, "centre_eV": -2.58, "lower_mark_eV": -3.7, "upper_mark_eV": -1.8}}, "states_at_the_fermi_level_per_eV_per_atom": 0.4, "mean_states_per_eV_per_atom_in_ranges_from_the_fermi_level": {"−1.5 to 0 eV": 0.1, "−0.3 to 0 eV": 0.36, "0 to 0.3 eV": 0.27, "0 to 1.5 eV": 0.99}, "shares_at_the_fermi_level_percent": {"Ce 4f": 72, "Y 4d": 10, "La 5d": 6, "Ce 5d": 6, "N 2p": 5, "La 4f": 1, "the rest": 1}, "states_at_the_fermi_level_per_eV_per_atom_of_its_element": {"La 5d": 0.2, "La 4f": 0.029, "Ce 5d": 0.18, "Ce 4f": 2.3, "Y 4d": 0.15, "N 2p": 0.036}}, "ground_state": {"method": "r²SCAN", "program": "our DFT code", "energy_above_hull_meV_per_atom": 38, "magnetic_order": "antiferromagnetic", "kind_of_order_is_decided_in_this_method": false}, "notes_on_the_results": {"notes": ["Within 1.5 eV of the Fermi level the density of states, per eV and atom and averaged over about 0.1 eV, is highest (2.27) at +1.35 eV. Unaveraged, it is under 0.002, as in a gap or a very light band, from about −1.22 to −0.67 eV.", "The remaining notes are on the crystal's structure and ground state.", "The magnetic order is undecided, since the lowest states are too close to rank with confidence."]}, "run_times": {"this_property": ["Our DFT code, r²SCAN single point with density of states (16 atoms, 200 k-points, 1,134-point k-mesh for the density of states, spin-polarised): 3.6 min on 16 vCPUs (Intel Xeon)."]}}